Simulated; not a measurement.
{"formula": "Nb2CoRh", "space_group": "P4/mmm", "property": "relaxed structure and formation energy", "method": {"name": "r²SCAN", "program": "dft", "known_error": "On magnetic metals in our tests, it missed measured formation enthalpies by 0.08 eV per atom and volumes by 2% on average. Its competing phases and elements may have used any of our builds. Put on one zero, their energies agreed within 0.13 meV per atom in nine of ten, but about one magnetic run in fifty ended in another state."}, "notes": ["A learned potential took the relaxation's first steps, and DFT finished it. No distortion of lower symmetry was looked for, except any that an order of spins or orbitals brings, so the crystal may be unstable against one.", "The hull is built from a list of measured and predicted phases of these elements, in the same method. Most of those were relaxed by a learned potential and then loosely by DFT, which in a few left the potential's cell as it was.", "In our tests the cohesive energies of 22 transition metals missed by 0.4 eV per atom on average, and a compound carries its elements' errors in proportion.", "The states at the Fermi level are averaged over about 0.1 eV.", "The formation energy is relative to bcc Nb, ferromagnetic fcc Co (lower in r²SCAN than its usual form) and fcc Rh.", "Our list of phases has no other structure of this formula, so none was compared.", "r²SCAN puts the magnetic metals Cr, Fe and Co too low in energy beside many of their compounds, so one that has been made can seem unstable, most of all where that element is among its competing phases. In our tests, the formation energies of CoSb, Co₂P, Zr₂Co, HfCo₂, FeGe, FeSi and Cr₃Si lay about 0.1 to 0.2 eV per atom above measured ones, but those of Pt's alloys with Cr or Fe (CrPt₃, FePt, FePt₃ and Fe₃Pt) lay about as far below.", "r²SCAN can give a metal moments that are too large, or that the real one lacks, and can choose the wrong order."], "values": {"formation_energy_eV_per_atom": -0.236, "energy_above_hull_meV_per_atom": 53, "cohesive_energy_eV_per_atom": 5.99, "band_gap_eV": 0.0, "states_at_fermi_level_per_eV_per_atom": 0.81, "unenhanced_sommerfeld_coefficient_mJ_per_K2_per_mol_of_atoms": 1.9, "density_g_per_cm3": 9.59, "volume_Å3_per_atom": 15.05, "magnetic_order": "antiferromagnetic", "kind_of_order_is_decided_in_this_method": true, "net_moment_μB_per_formula_unit": 0.0, "dimensions_of_bonding": 3, "is_polar": false, "nearest_neighbours_Å": {"Nb–Co": 2.67, "Nb–Rh": 2.79}, "neighbours": {"Nb": "4 Co at 2.67 Å, 4 Rh at 2.79 Å and 4 Nb at 2.87 Å [cuboctahedron]", "Co": "8 Nb at 2.67 Å and 4 Co at 2.87 Å [cuboctahedron]", "Rh": "8 Nb at 2.79 Å and 4 Rh at 2.87 Å [cuboctahedron]"}, "shortest_distances_of_other_pairs_Å": {"Co–Rh": 3.66}, "lowest_mixture_of_other_formulas": [{"formula": "NbCo", "space_group": "Pm-3m", "share_of_atoms": 0.5, "formation_energy_eV_per_atom": -0.127, "structure_is_from": "the Materials Project"}, {"formula": "NbRh", "space_group": "P4/mmm", "share_of_atoms": 0.5, "formation_energy_eV_per_atom": -0.452, "structure_is_from": "the Materials Project"}], "energy_above_that_mixture_meV_per_atom": 53}, "structure": {"cell": {"a": 2.868, "c": 7.316}, "sites": [["Nb", "2g", 0, 0, 0.2381], ["Co", "1c", 0.5, 0.5, 0], ["Rh", "1d", 0.5, 0.5, 0.5]], "relaxed_in": "r²SCAN", "before_relaxation": {"source": "a calculated one from the Alexandria database", "space_group": "P4/mmm", "cell": {"a": 2.843, "c": 7.484}, "sites": [["Nb", "2g", 0, 0, 0.2359], ["Co", "1c", 0.5, 0.5, 0], ["Rh", "1d", 0.5, 0.5, 0.5]]}}, "run_times": {"relaxation_and_ground_state": ["The learned potential PET-OMat, first guess at the structure, which DFT may not use (4 atoms): 9 s on 4 vCPUs (AMD EPYC).", "r²SCAN single point, 12 runs: from 6 s (4 atoms, 726 k-points, light settings) to 44 s (8 atoms, 384 k-points, spin-polarised, light settings) on 4 vCPUs (Intel Xeon), summing to 4.2 min.", "r²SCAN single point, 2 runs (16 atoms, 192 k-points, spin-polarised, light settings): 17 to 36 s each on 16 vCPUs.", "r²SCAN relaxation (4 atoms, 600 k-points, spin-polarised, 6 steps): 27 s on 4 vCPUs (Intel Xeon).", "r²SCAN relaxation, 4 runs (spin-polarised, 5 steps): from 18 s (8 atoms, 300 k-points) to 30 s (8 atoms, 720 k-points) on 16 vCPUs (Intel Xeon), summing to 92 s.", "r²SCAN single point with band energies (8 atoms, 720 k-points, bands at 186 k-points, spin-polarised): 31 s on 16 vCPUs (Intel Xeon).", "Together these used 66 vCPU-minutes."]}}